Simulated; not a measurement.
{"formula": "ZnGa2Se4", "space_group": "I-4", "property": "point defect", "of": {"defect": "Se on Zn's site"}, "method": {"name": "HSE06 supercell at one k-point, with the atoms held where r²SCAN left them after a search in PBEsol, and corrected for its size", "program": "VASP 6.6.1, with our DFT code for the band gap and the permittivities, and pydefect 0.10.1 for the correction", "known_error": "This sort of defect wasn't checked systematically, but donors' levels deeper than 0.1 eV were 0.3 eV from measured ones on average, and anion vacancies' 0.5 eV."}, "notes": ["Charges from +4 to −2 were calculated, in a supercell of 56 atoms whose images lie 11.1 Å apart. There, at one mean-value k-point, away from Γ, VASP relaxed 27 defect structures with PBEsol, and then, with r²SCAN, the best at each charge that the defect held. A relaxation stops, often at its first step in the second functional, once it is predicted to gain under 4 meV more in the first or 8 meV in the second, and that gain is counted. One that runs out of steps may have up to 50 meV left. The size correction (after Kumagai and Oba) uses a static permittivity of 9.6 to 10.1 by axis.", "Only the nearest neighbours are listed, so longer bonds may be left out.", "The remaining notes are on the crystal's structure and ground state.", "The gap in r²SCAN is typically 20 to 30% too narrow, by our tests."], "caution": "Some of these results are doubtful; see the notes after them.", "values": {"host_band_gap_eV": 2.52, "stable_charges": [2, 1, 0, -1, -2], "transition_levels": [{"charges": "+2/+1", "above_valence_band_eV": 0.18, "below_conduction_band_eV": 2.34}, {"charges": "+1/0", "above_valence_band_eV": 0.61, "below_conduction_band_eV": 1.91}, {"charges": "0/-1", "above_valence_band_eV": 1.88, "below_conduction_band_eV": 0.64}, {"charges": "-1/-2", "above_valence_band_eV": 1.91, "below_conduction_band_eV": 0.61}]}, "structure": {"cell": {"a": 5.569, "c": 10.929}, "sites": [["Zn", "2a", 0, 0, 0], ["Ga", "2b", 0, 0, 0.5], ["Ga", "2c", 0, 0.5, 0.25], ["Se", "8g", 0.2362, 0.257, 0.6322]], "relaxed_in": "r²SCAN", "starting_structure": "a calculated one from the Materials Project"}, "ground_state": {"method": "r²SCAN", "program": "our DFT code", "energy_above_hull_meV_per_atom": 0, "magnetic_order": "none"}, "notes_on_the_results": {"notes": ["VASP then ran HSE06 on five of the defect's structures and on the perfect cell, with the atoms held. Those are the states that were stable in r²SCAN or might become so, and the hybrid hasn't tested any other charge. The valence-band top is the perfect cell's highest level, moved by r²SCAN's step from its k-point to the true top, and the gap of 2.5 eV is HSE06's by our DFT code.", "As the Fermi level rises through the gap, the defect's charge goes from +2 to +1, then 0, then −1, then −2. (+2/+1) lies 0.18 eV above the valence-band top and 2.34 eV below the conduction-band bottom. (+1/0) lies 0.61 eV above the valence-band top and 1.91 eV below the conduction-band bottom. (0/−1) lies 1.88 eV above the valence-band top and 0.64 eV below the conduction-band bottom. (−1/−2) lies 1.91 eV above the valence-band top and 0.61 eV below the conduction-band bottom.", "Counting from the valence-band top, the study from r²SCAN's energies, in the same gap, has (+2/+1) at 0.18 eV; (+1/0) at 0.67 eV; (0/−1) at 1.80 eV; (−1/−2) at 1.87 eV.", "At a charge of +2, it has 4 Se at 2.51 to 2.67 Å, where Zn had 4 Se at 2.47 Å. At a charge of +1, with one unpaired electron and 85% of the atoms' spin on two Se, it has 3 Se at 2.53 to 2.61 Å, where Zn had 4 Se at 2.47 Å (of which 1 Se is now 3.10 Å away), and lies 0.6 Å off the site. At a charge of 0, it has 3 Se at 2.51 to 2.62 Å, where Zn had 4 Se at 2.47 Å (of which 1 Se is now 3.45 Å away), and lies 0.9 Å off the site. At a charge of −1, with one unpaired electron and 80% of the atoms' spin on two Se, it has 3 Se at 2.50 to 2.99 Å, where Zn had 4 Se at 2.47 Å (of which 1 Se is now 3.42 Å away), and lies 1.1 Å off the site. At a charge of −2, it has 2 Se at 2.40 to 2.73 Å and 1 Ga at 2.42 Å, where Zn had 4 Se at 2.47 Å (of which 2 Se are now 3.39 to 3.43 Å away), and lies 1.4 Å off the site, and one Se atom has moved 0.9 Å away from the defect's site.", "That near the valence-band top, and at so high a charge, (+2/+1) may not lie in the gap at all, given the error of the correction for the cell's size.", "The charge −1 is stable by only 0.02 eV, which is within this method's error, so it may not be stable at all. HSE06 often makes so wide a gap too narrow, by a few tenths of an eV or, in the widest, by over 2 eV, so levels may lie further from one edge or both than is given, and one just inside the true gap may be missed."]}, "run_times": {"this_property": ["Our DFT code, r²SCAN single point (7 atoms, 4×4×4 k-mesh): 7 s on 4 vCPUs (AMD EPYC).", "Our DFT code, HSE06 single point with band energies (7 atoms, 4×4×4 k-mesh, bands at 2 k-points): 37 s on 16 vCPUs (AMD EPYC).", "Our DFT code, r²SCAN single point with band energies (7 atoms, 128 k-points, bands at 4 k-points): 13 s on 4 vCPUs (AMD EPYC).", "Our DFT code, r²SCAN DFPT Γ-point phonons, permittivity and Born charges with their ground state (7 atoms, 5×5×5 k-mesh, further k-points of its own for the field's response): 41 s on 16 vCPUs (AMD EPYC).", "pydefect, finite-size charge corrections, 29 runs: 2 to 3 s each on 4 vCPUs, summing to 62 s.", "Its runs, timed or not, include those on the perfect crystal, and the semilocal search for the defect's structures."]}}